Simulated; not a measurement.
{"title": "SbH₂* → SbH* + H*, at the two atoms of one dimer (Si–SbH₂ and Si–H) on Si(001)-2×1", "sort": "decomposition of an adsorbed fragment", "process": "epitaxy on Si from the vapour, or its doping, pretreatment or contamination", "equation": "SbH₂* → SbH* + H*", "surface": "Si(001)-2×1: rows of dimers, eight to a cell. It is clean but for the reacting site. The site is the two atoms of one dimer (Si and Si), of which the first bears SbH₂ and the second H. In the equation, * marks a group on the surface.", "series": [{"series": "decomposition of an adsorbed fragment, as the reaction changes (crystal: Si; face: (001)-2×1; cover of the other sites: none; site: the two atoms of one dimer; other atom's group: H)", "what_changes": "the reaction", "here": "SbH₂* → SbH* + H*, at the two atoms of one dimer (Si–SbH₂ and Si–H)"}, {"series": "decomposition of an adsorbed fragment, as the crystal changes (reaction: SbH₂* → SbH* + H*; face: (001)-2×1; cover of the other sites: none; site: the two atoms of one dimer; other atom's group: H)", "what_changes": "the crystal", "here": "Si, at the two atoms of one dimer (Si–SbH₂ and Si–H)"}, {"series": "decomposition of an adsorbed fragment, as the crystal changes (reaction: SbH₂* → SbH* + H*; face: (001)-2×1; cover of the other sites: none; other atom's group: H; strain: that of growth on Si; at the two atoms of one dimer (Si–SbH₂ and Si–H))", "what_changes": "the crystal", "here": "Si"}, {"series": "decomposition of an adsorbed fragment, as the site changes (reaction: SbH₂* → SbH* + H*; crystal: Si; face: (001)-2×1; cover of the other sites: none; other atom's group: H)", "what_changes": "the site", "here": "at the two atoms of one dimer (Si–SbH₂ and Si–H)"}, {"series": "decomposition of an adsorbed fragment, as the top layers change (reaction: SbH₂* → SbH* + H*; crystal: Si; face: (001)-2×1; cover of the other sites: none; site: the two atoms of one dimer; other atom's group: H)", "what_changes": "the top layers", "here": "the crystal's own, at the two atoms of one dimer (Si–SbH₂ and Si–H)"}], "method": {"slab": "The slab has 7 atomic layers, and was built at the bulk's r²SCAN+rVV10 lattice constants. Its lowest two layers are held, as is the underside's ending of H. The top's reconstruction and cover were chosen, and weren't tested against others. For this record DFT relaxed all but the 64 held atoms of the slab's 148 (Si₁₁₂SbH₃₅), in a periodic cell of 15.37 by 15.37 Å at 90° (2.36 nm²) that is 25 Å high.", "dft": "Plane-wave PAW DFT in our DFT code, with a cutoff of 510 eV (around which the plane waves fade out), the single k-point (0.25, 0.25), Gaussian smearing of 0.02 eV and a dipole correction. Structures were converged on r²SCAN+rVV10's own forces, to 0.03 eV/Å unless a doubt says otherwise, by our optimiser, in which a learned potential only chooses the next point. Each energy is then a single point with a search for lower electronic states, magnetic ones included. The values in HSE06-D3(BJ), rev-vdW-DF2 and RPBE are such single points on r²SCAN+rVV10's structures, and not those methods' own minima or saddles. RPBE has no dispersion term, so can put a state that dispersion binds, as it does a large adsorbed molecule, far too high.", "search": "Paths were searched with the potential PET-MAD (PET-MAD-S 1.6, learned from r²SCAN without spin), with D3(BJ) added. From 13 choices of reacting atoms it relaxed 101 poses with the bonds half made, tried to climb from 16 of them to saddles, and drove the bonds from 10 other starts, and found 11 paths, repeats included. The choices were of these sorts: the group's H moves to a surface Si atom that is two bonds from its site, and its Sb atom bonds to a surface Si atom that is bonded to its site; the group's H moves to a surface Si atom that is two bonds from its site, and its Sb atom bonds to a surface Si atom that is two bonds from its site; the group's H moves to a surface Si atom that is two bonds from its site, and its Sb atom bonds to a surface Si atom that is three or more bonds from its site; the group's H moves to a surface Si atom that is three or more bonds from its site, and its Sb atom bonds to a surface Si atom that is bonded to its site; the group's H moves to a surface Si atom that is three or more bonds from its site, and its Sb atom bonds to a surface Si atom that is two bonds from its site; the group's H moves to a surface Si atom that is three or more bonds from its site, and its Sb atom bonds to a surface Si atom that is three or more bonds from its site. 4 of the lowest paths were then tried in DFT. The record gives one that runs downhill from the gas if there is one, and otherwise the lowest, preferring those without side reactions. Each saddle has a negative curvature in DFT, and was followed down on both sides. A lower path, or another reaction altogether, may exist.", "zero_point_terms": "They are harmonic, from the vibrations of 14 atoms at and around the reacting bonds, with all the others held. Each is for r²SCAN+rVV10's own states, and needn't suit a method whose value is between others.", "warnings": "The optimiser's points go through the program's interface for dynamics, which can warn of a trajectory's energy whenever the search jumps to an unrelated structure. A real change of electronic state at a given structure shows against its single point, and is then listed as a doubt."}, "known_errors": ["This sort of step missed our check against measurements. Against a barrier that we estimated from the measured lifetime of SiH₃ on Si(001) and an assumed prefactor, with zero-point terms added and the lowest of our mechanisms, r²SCAN+rVV10 was 0.34 eV too low (36% of its size). On the same structures the error was 0.34 eV (37%) in HSE06-D3(BJ), 0.53 eV (56%) in rev-vdW-DF2, 0.40 eV (43%) in RPBE.", "In 94 random steps of this kind, a second search with two to four times the tries found a path more than 0.1 eV lower, or one with no barrier, in 6, where barriers averaged 1.0 eV. Six slower ones hadn't ended, and neither search can find a mechanism that wasn't among its routes.", "On our structures, mostly of non-metals, VASP's single points repeated 133 of r²SCAN+rVV10's barriers to 0.008 eV on average (1% of their mean size), and 159 reaction energies to 0.012 eV (1%). A finer k-mesh moved such values by under 0.01 eV on average (under 1%), and by 0.17 eV at most.", "Energies are electronic ones, extrapolated to no smearing, with no zero-point, thermal or entropy terms and no spin–orbit coupling. They hold for this slab and coverage, and the slab's size wasn't varied for this case."], "doubts": ["Some of these results are doubtful; see the notes after them."], "reacting_bonds": {"site_and_mechanism": "the group's H moves to a surface Si atom that is three or more bonds from its site, and its Sb atom bonds to a surface Si atom that is bonded to its site", "bonds_to_form": ["H148–Si10", "Sb146–Si12"], "bonds_to_break": ["Sb146–H148"], "bonds_free_to_break_or_stay": ["Si11–Si12"]}, "outcome": "Two saddles were found on the path.", "values": [{"quantity": "barrier", "definition": "The energy of saddle 2 less that of intermediate 1. It's the path's largest rise from a minimum to a later saddle.", "eV": {"r²SCAN+rVV10": 0.7, "HSE06-D3(BJ)": 0.74, "rev-vdW-DF2": 0.61, "RPBE": 0.69}, "agreement": "The slab's 3 methods with dispersion span 0.13 eV, or 19% of r²SCAN+rVV10's value.", "zero_point_term_to_add_eV": {"r²SCAN+rVV10": -0.02}}, {"quantity": "reverse barrier", "definition": "The energy of saddle 1 less that of intermediate 1. It's the largest such rise on the way back from the path's end. In HSE06-D3(BJ), another of the path's saddles or minima gives a larger value, which is the one given.", "eV": {"r²SCAN+rVV10": 0.7, "HSE06-D3(BJ)": 0.75, "rev-vdW-DF2": 0.57, "RPBE": 0.69}, "agreement": "The slab's 3 methods with dispersion span 0.18 eV, or 26% of r²SCAN+rVV10's value.", "zero_point_term_to_add_eV": {"r²SCAN+rVV10": -0.09}}, {"quantity": "reaction energy", "definition": "The energy of the path's end less that of the surface before the step. It's negative where the step releases energy. The product is the minimum in which this path ends, and may not be the lowest.", "eV": {"r²SCAN+rVV10": -0.36, "HSE06-D3(BJ)": -0.31, "rev-vdW-DF2": -0.11, "RPBE": 0.03}, "agreement": "The slab's 3 methods with dispersion agree on the sign, and span 0.25 eV, or 69% of r²SCAN+rVV10's value.", "zero_point_term_to_add_eV": {"r²SCAN+rVV10": 0.04}}, {"quantity": "reaction energy to the lowest product found", "definition": "The same equation's energy, to the lowest product of a separate search over sites and conformers, which was built by rule and relaxed by DFT. No path to that product was calculated. This case's series take this value. Its route or site, before it relaxed: the group's Sb atom bridges to a Si atom of the next dimer along the row, and what it loses takes that dimer's other atom. In it Si15 is bonded to Si27, Si16, Si31 and Sb146; Si16 is bonded to H147, Si28, Si32 and Si15; Sb146 is bonded to H148, Si11 and Si15; H147 is bonded to Si16.", "eV": {"r²SCAN+rVV10": -1.37, "HSE06-D3(BJ)": -1.31, "rev-vdW-DF2": -1.23, "RPBE": -1.14}, "agreement": "The slab's 3 methods with dispersion agree on the sign, and span 0.14 eV, or 10% of r²SCAN+rVV10's value. RPBE, without dispersion, has the same sign as r²SCAN+rVV10."}], "rate_constants": {"about": "log₁₀ of rates in s⁻¹ over one saddle at one site, by harmonic transition-state theory. Each takes its method's energies, and r²SCAN+rVV10's quantum vibrations of the atoms that the zero-point terms cover, with those under 50 cm⁻¹ raised to that. The spread is that of the methods with dispersion. It isn't the whole error, since tunnelling, other paths, anharmonic motion and the other atoms' entropy are left out. None is given where a barrier is too low for the theory, or from a molecule that the method binds by under 3kT. They haven't been checked against measurements, and aren't rates of growth or etching.", "tables": [{"of": "From intermediate 1 over saddle 2.", "rates": [{"celsius": 400, "log10_per_second": {"r²SCAN+rVV10": 7.4, "HSE06-D3(BJ)": 7.0, "rev-vdW-DF2": 8.1, "RPBE": 7.4}, "spread_in_decades": 1.1}, {"celsius": 600, "log10_per_second": {"r²SCAN+rVV10": 8.6, "HSE06-D3(BJ)": 8.3, "rev-vdW-DF2": 9.1, "RPBE": 8.6}, "spread_in_decades": 0.8}, {"celsius": 800, "log10_per_second": {"r²SCAN+rVV10": 9.3, "HSE06-D3(BJ)": 9.1, "rev-vdW-DF2": 9.7, "RPBE": 9.3}, "spread_in_decades": 0.6}, {"celsius": 1000, "log10_per_second": {"r²SCAN+rVV10": 9.8, "HSE06-D3(BJ)": 9.6, "rev-vdW-DF2": 10.2, "RPBE": 9.8}, "spread_in_decades": 0.6}]}, {"of": "Backwards from intermediate 1 over saddle 1. In HSE06-D3(BJ) another saddle or minimum gives a larger rise, so there the step is probably slower.", "rates": [{"celsius": 400, "log10_per_second": {"r²SCAN+rVV10": 8.0, "HSE06-D3(BJ)": 8.2, "rev-vdW-DF2": 9.0, "RPBE": 8.1}, "spread_in_decades": 1.0}, {"celsius": 600, "log10_per_second": {"r²SCAN+rVV10": 9.1, "HSE06-D3(BJ)": 9.3, "rev-vdW-DF2": 9.9, "RPBE": 9.2}, "spread_in_decades": 0.8}, {"celsius": 800, "log10_per_second": {"r²SCAN+rVV10": 9.8, "HSE06-D3(BJ)": 9.9, "rev-vdW-DF2": 10.4, "RPBE": 9.8}, "spread_in_decades": 0.6}, {"celsius": 1000, "log10_per_second": {"r²SCAN+rVV10": 10.3, "HSE06-D3(BJ)": 10.4, "rev-vdW-DF2": 10.8, "RPBE": 10.3}, "spread_in_decades": 0.5}]}]}, "notes": ["HSE06-D3(BJ)'s values are less sure, since the program warned of the surface before the step, saddle 1, intermediate 1, saddle 2 and the path's end (dispersion reference change).", "rev-vdW-DF2's values are less sure, since the program warned of intermediate 1 (misaligned moment).", "RPBE's values are less sure, since the program warned of intermediate 1 (misaligned moment)."], "states": {"about": "All of these are r²SCAN+rVV10's, unless a key names another method. An atom's number is its place in the cell, and a bonded neighbour is any atom within about 1.3 times the sum of the covalent radii, which at a saddle can be a mere contact. Energies count from the surface before the step, with any arriving gas far away. An imaginary wavenumber is from DFT's curvature along a direction that the optimiser's model gave, so its size is a lower limit. Stiff vibrations are the harmonic ones above 1300 cm⁻¹, of the atoms around the reacting bonds alone. Bader's charges are left out where their basins were doubtful, and on a slab with covalent bonds between like atoms, where their signs can mislead. Löwdin's are on another scale, and are too positive by the electrons that their orbitals miss, as their mean shows. Atoms' moments are Hirshfeld's. A slab's gap and edges are those of the whole thin slab at its k-points, surface states and underside included, so they aren't the material's own. Those points omit Γ, so they can overstate even the slab's gap, and serve only to compare states. The dipole is the whole cell's, and is positive where its positive end is on top.", "in_order": [{"state": "the surface before the step", "is": "a minimum", "energy_eV": 0.0, "lengths_Å": {"H148–Si10": 3.52, "Sb146–Si12": 4.27, "Sb146–H148": 1.72, "Si11–Si12": 2.41}, "stiff_vibrations_per_cm": [1890, 1927, 2157], "bonded_neighbours_Å": {"Si10": "Si26 2.33, Si22 2.33, Si9 2.34", "Si11": "Si27 2.36, Si23 2.36, Si12 2.41, Sb146 2.60", "Si12": "H145 1.49, Si24 2.36, Si28 2.36, Si11 2.41", "Sb146": "H147 1.71, H148 1.72, Si11 2.60", "H148": "Sb146 1.72"}, "loewdin_charges_e": {"Si10": 0.23, "Si11": 0.04, "Si12": 0.16, "Sb146": 0.27, "H148": -0.07, "mean of all atoms": 0.04}, "gap_eV": {"r²SCAN+rVV10": 0.64, "HSE06-D3(BJ)": 1.02}, "band_edges_from_the_vacuum_eV": {"r²SCAN+rVV10": {"highest_filled": -5.27, "lowest_empty": -4.62}, "HSE06-D3(BJ)": {"highest_filled": -5.43, "lowest_empty": -4.41}}, "dipole_e_Å": -0.19}, {"state": "the path's start", "is": "a minimum", "energy_eV": 0.12, "lengths_Å": {"H148–Si10": 3.18, "Sb146–Si12": 4.25, "Sb146–H148": 1.72, "Si11–Si12": 2.41}}, {"state": "saddle 1", "is": "a saddle", "energy_eV": 0.29, "lengths_Å": {"H148–Si10": 1.94, "Sb146–Si12": 4.59, "Sb146–H148": 1.92, "Si11–Si12": 2.45}, "angles_deg": {"Sb146–H148–Si10": 176, "H148–Sb146–Si12": 124, "Si11–Si12–Sb146": 26}, "imaginary_wavenumber_per_cm": 613, "stiff_vibrations_per_cm": [1920, 2162], "bonded_neighbours_Å": {"Si10": "Si26 2.34, Si22 2.34, Si9 2.39", "Si11": "Si27 2.35, Si23 2.35, Si12 2.45, Sb146 2.63", "Si12": "H145 1.49, Si24 2.38, Si28 2.38, Si11 2.45", "Sb146": "H147 1.72, H148 1.92, Si11 2.63", "H148": "Sb146 1.92"}, "loewdin_charges_e": {"Si10": 0.08, "Si11": 0.02, "Si12": 0.17, "Sb146": 0.26, "H148": -0.07, "mean of all atoms": 0.04}, "moments_muB": {"cell": 0.0, "Si9": 0.51, "Si10": -0.3, "Sb146": -0.25}, "gap_eV": {"r²SCAN+rVV10": 0.5, "HSE06-D3(BJ)": 0.8}, "dipole_e_Å": -0.14}, {"state": "intermediate 1", "is": "a minimum", "energy_eV": -0.41, "lengths_Å": {"H148–Si10": 1.49, "Sb146–Si12": 4.24, "Sb146–H148": 3.76, "Si11–Si12": 2.41}, "stiff_vibrations_per_cm": [1906, 2156, 2158], "bonded_neighbours_Å": {"Si10": "H148 1.49, Si26 2.36, Si22 2.36, Si9 2.40", "Si11": "Si23 2.36, Si27 2.36, Si12 2.41, Sb146 2.57", "Si12": "H145 1.49, Si28 2.36, Si24 2.36, Si11 2.41", "Sb146": "H147 1.72, Si11 2.57", "H148": "Si10 1.49"}, "loewdin_charges_e": {"Si10": 0.16, "Si11": 0.04, "Si12": 0.16, "Sb146": 0.18, "H148": -0.04, "mean of all atoms": 0.04}, "moments_muB": {"cell": 2.0, "Sb146": 0.83, "Si9": 0.58}, "gap_eV": {"r²SCAN+rVV10": 0.7, "HSE06-D3(BJ)": 1.06}, "dipole_e_Å": -0.16}, {"state": "saddle 2", "is": "a saddle", "energy_eV": 0.29, "lengths_Å": {"H148–Si10": 1.49, "Sb146–Si12": 2.89, "Sb146–H148": 5.69, "Si11–Si12": 2.64}, "angles_deg": {"Sb146–H148–Si10": 118, "H148–Sb146–Si12": 120, "Si11–Si12–Sb146": 54}, "imaginary_wavenumber_per_cm": 171, "stiff_vibrations_per_cm": [1883, 2053, 2162], "bonded_neighbours_Å": {"Si10": "H148 1.49, Si22 2.36, Si26 2.36, Si9 2.40", "Si11": "Si27 2.33, Si23 2.33, Si12 2.64, Sb146 2.52", "Si12": "H145 1.51, Si24 2.36, Si28 2.37, Si11 2.64, Sb146 2.89", "Sb146": "H147 1.72, Si11 2.52, Si12 2.89", "H148": "Si10 1.49"}, "loewdin_charges_e": {"Si10": 0.16, "Si11": 0.06, "Si12": 0.15, "Sb146": 0.18, "H148": -0.04, "mean of all atoms": 0.04}, "moments_muB": {"cell": 0.0, "Si9": -0.57, "Sb146": 0.37, "Si11": 0.22}, "gap_eV": {"r²SCAN+rVV10": 0.2, "HSE06-D3(BJ)": 0.46}, "dipole_e_Å": -0.12}, {"state": "the path's end", "is": "a minimum", "energy_eV": -0.36, "lengths_Å": {"H148–Si10": 1.49, "Sb146–Si12": 2.6, "Sb146–H148": 6.02, "Si11–Si12": 3.7}, "stiff_vibrations_per_cm": [1878, 2097, 2165], "bonded_neighbours_Å": {"Si10": "H148 1.49, Si22 2.36, Si26 2.36, Si9 2.40", "Si11": "Si23 2.32, Si27 2.33, Sb146 2.57", "Si12": "H145 1.50, Si24 2.35, Si28 2.35, Sb146 2.60", "Sb146": "H147 1.72, Si11 2.57, Si12 2.60", "H148": "Si10 1.49"}, "loewdin_charges_e": {"Si10": 0.16, "Si11": 0.02, "Si12": 0.14, "Sb146": 0.21, "H148": -0.04, "mean of all atoms": 0.04}, "moments_muB": {"cell": 0.0, "Si9": 0.56, "Si11": -0.53}, "gap_eV": {"r²SCAN+rVV10": 0.61, "HSE06-D3(BJ)": 0.95}, "dipole_e_Å": -0.16}]}, "structures": {"about": "Positions in Å of the reacting groups and the atoms that hold them, with the vacuum along +z. The slab is periodic in its plane, so two bonded atoms may be printed a cell apart. The minima and saddles are r²SCAN+rVV10's.", "the path's start": "Si9 0.84 7.69 14.88; Si10 3.15 7.69 14.82; Si11 8.46 7.69 15.00; Si12 10.86 7.69 14.98; Si22 3.74 5.66 13.80; Si23 7.80 5.80 13.74; Si24 11.41 5.71 13.80; Si26 3.74 9.72 13.81; Si27 7.80 9.57 13.74; Si28 11.40 9.66 13.80; H145 11.37 7.69 16.39; Sb146 7.33 7.52 17.33; H147 7.46 9.21 17.58; H148 5.79 7.72 16.58", "saddle 1": "Si9 0.96 7.69 14.95; Si10 3.35 7.68 14.89; Si11 8.30 7.69 14.99; Si12 10.74 7.69 15.04; Si22 3.75 5.67 13.76; Si23 7.78 5.80 13.70; Si24 11.37 5.73 13.83; Si26 3.75 9.70 13.77; Si27 7.78 9.58 13.70; Si28 11.37 9.64 13.83; H145 11.25 7.69 16.44; Sb146 6.59 7.60 16.98; H147 6.51 9.31 17.06; H148 4.94 7.62 16.00", "saddle 2": "Si9 0.80 7.69 14.95; Si10 3.20 7.69 14.98; Si11 8.47 7.71 14.90; Si12 11.11 7.67 15.03; Si22 3.73 5.71 13.81; Si23 7.79 5.79 13.76; Si24 11.41 5.68 13.79; Si26 3.72 9.67 13.80; Si27 7.78 9.61 13.75; Si28 11.39 9.67 13.79; H145 12.22 7.71 16.05; Sb146 9.31 7.52 17.28; H147 9.52 9.23 17.28; H148 3.69 7.69 16.39", "the path's end": "Si9 0.81 7.69 14.93; Si10 3.22 7.69 14.97; Si11 7.86 7.68 15.10; Si12 11.56 7.68 15.08; Si22 3.73 5.70 13.79; Si23 7.73 5.79 13.76; Si24 11.46 5.71 13.80; Si26 3.73 9.67 13.79; Si27 7.74 9.58 13.77; Si28 11.46 9.66 13.81; H145 12.86 7.68 15.83; Sb146 9.70 7.56 16.90; H147 9.67 9.27 17.07; H148 3.70 7.69 16.38"}, "notes_on_the_results": {"doubts": ["In at least one state a bare dimer is flat, with opposed spins, where the clean face's are buckled. ", "The program warned of the lowest product in HSE06-D3(BJ) (dispersion reference change).", "The total spin changes between saddle 1 and intermediate 1. The crossing between the spin states wasn't calculated, and may lie higher or slow the step.", "The total spin changes between intermediate 1 and saddle 2. The crossing between the spin states wasn't calculated, and may lie higher or slow the step.", "The barrier counts from intermediate 1, in which a bond has already changed, and which lies 0.41 eV below the surface from which the reaction energy counts.", "The program warned of the electronic state or energy of saddle 2 (changed spin, misaligned moment)."]}, "run_times": ["relaxations with the learned potential PET-MAD and D3(BJ) (148 atoms): 66 s on 8 vCPUs (Intel Xeon).", "r²SCAN+rVV10 relaxation in our DFT code, with the learned potential PET-MAD choosing the steps, 14 runs (148 atoms): 93 to 752 s each on 16 vCPUs (AMD EPYC, Intel Xeon).", "r²SCAN+rVV10 single point in our DFT code, with a search for lower electronic states, 26 runs (148 atoms): 174 to 670 s each on 16 vCPUs (AMD EPYC, AMD EPYC 9755, Intel Xeon, Intel Xeon 6975P-C).", "search for the step's paths with the learned potential PET-MAD and D3(BJ) (148 atoms): 3,641 s on 16 vCPUs (AMD EPYC).", "r²SCAN+rVV10 search for saddles and their ends in our DFT code, with the learned potential PET-MAD choosing the steps, 2 runs (148 atoms): 10,061 to 13,390 s each on 16 vCPUs (AMD EPYC, Intel Xeon).", "rev-vdW-DF2 single point in our DFT code, with a search for lower electronic states, 2 runs (148 atoms): 140 to 254 s each on 16 vCPUs (Intel Xeon, Intel Xeon Platinum 8488C).", "RPBE single point in our DFT code, with a search for lower electronic states, 2 runs (148 atoms): 60 to 120 s each on 16 vCPUs (AMD EPYC, AMD EPYC 9755).", "HSE06-D3(BJ) single point in our DFT code, with a search for lower electronic states, 2 runs (148 atoms): 21 to 24 s each on one H100.", "rev-vdW-DF2 single points on 4 structures in our DFT code, with a search for lower electronic states (148 atoms): 676 s on 16 vCPUs (AMD EPYC).", "RPBE single points on 4 structures in our DFT code, with a search for lower electronic states (148 atoms): 778 s on 16 vCPUs (Intel Xeon).", "HSE06-D3(BJ) single points on 4 structures in our DFT code, with a search for lower electronic states (148 atoms): 124 s on one H100.", "r²SCAN+rVV10 force constants by finite differences in our DFT code, 5 runs (148 atoms): 2,077 to 4,411 s each on 16 vCPUs (AMD EPYC, Intel Xeon).", "search for the lowest product with the learned potential PET-MAD and D3(BJ) (148 atoms): 723 s on 16 vCPUs (AMD EPYC)."]}